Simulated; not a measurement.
{"formula": "MgPdZn3", "space_group": "P2_1/m", "property": "Bader charges", "method": {"name": "r²SCAN, with Bader's analysis of the density", "program": "our DFT code", "known_error": "In our tests on over 100 crystals, our DFT code's and VASP's mean charges of an element differed by 0.01 e in the median, and by about 0.3 e at most, in perchlorates, where our DFT code's match a calculation with all the electrons."}, "notes": ["Sites are numbered by element in the order of the structure's list, and are given only where an element's atoms differ by 0.05 e or more.", "A Bader charge is not an oxidation state: in a salt it's usually smaller, and in an alloy it also counts how the atoms share the space.", "Our own script averages the atoms' charges, and gives any maximum of the density on a bond between two like atoms of a non-metal or metalloid to those atoms.", "Electrons between the atoms, as in an electride, count as an atom's unless the density has a maximum there."], "structure": {"cell": {"a": 4.903, "b": 5.134, "c": 6.248, "beta": 90.52}, "sites": [["Mg", "2e", 0.1362, 0.25, 0.287], ["Pd", "2e", 0.8856, 0.25, 0.8752], ["Zn", "2e", 0.6253, 0.25, 0.5282], ["Zn", "4f", 0.3538, 0.0088, 0.8241]], "relaxed_in": "r²SCAN", "starting_structure": "a calculated one from the Alexandria database"}, "values": {"mean_charges_e": {"Mg": 1.59, "Pd": -1.09, "Zn": -0.17}, "charges_of_unlike_sites_e": {"Zn1": -0.38, "Zn2": -0.06}, "mean_basin_volumes_Å3": {"Mg": 6.5, "Pd": 22.5, "Zn": 16.6}}, "ground_state": {"method": "r²SCAN", "program": "our DFT code", "energy_above_hull_meV_per_atom": 86, "magnetic_order": "none"}, "run_times": {"this_property": ["Our DFT code, r²SCAN single point with Bader charges (10 atoms, 576 k-points): 19 s on 16 vCPUs (AMD EPYC)."]}}